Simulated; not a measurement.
{"formula": "C15H12O5", "space_group": "P-1", "property": "effective masses", "method": {"name": "r²SCAN+rVV10 without spin–orbit coupling or phonons, as the bare bands' conductivity masses, averaged over each edge's carriers at 300 K", "program": "The DFT code and BoltzTraP2 26.3.1"}, "notes": ["A carrier's mass is the harmonic mean over directions.", "The distance to the next band is the least at one k-point, among the states within 0.1 eV of the edge.", "A density-of-states mass gives the effective density of states at 300 K, and can lie under the conductivity mass where a band isn't parabolic.", "Values are capped at 50 mₑ. A heavier mass is only rough, and the interpolation's noise can make it far too light.", "Coordinates of k are in the reciprocal axes of the conventional cell.", "The remaining notes are on the crystal's structure and ground state.", "In a crystal of molecules, the gap in r²SCAN+rVV10 was typically 35 to 45% narrower than by G₀W₀ in our tests."], "caution": "Some of these results are doubtful; see the notes after them.", "structure": {"cell": {"a": 7.255, "b": 7.755, "c": 11.505, "alpha": 95.25, "beta": 95.29, "gamma": 115.59}, "sites": [["C", "2i", -0.0011, 0.2258, 0.4703], ["C", "2i", 0.1876, 0.147, 0.1271], ["C", "2i", 0.1876, 0.1475, 0.2478], ["C", "2i", 0.1989, 0.3115, 0.3186], ["C", "2i", 0.2104, 0.3107, 0.0791], ["C", "2i", 0.216, 0.4727, 0.2688], ["C", "2i", 0.2279, 0.4799, 0.1467], ["C", "2i", 0.2513, 0.4514, 0.9048], ["C", "2i", 0.2625, 0.4266, 0.7848], ["C", "2i", 0.2604, 0.6479, 0.0902], ["C", "2i", 0.2743, 0.6266, 0.9641], ["C", "2i", 0.2978, 0.5797, 0.7228], ["C", "2i", 0.3102, 0.7797, 0.8991], ["C", "2i", 0.3218, 0.7568, 0.7802], ["C", "2i", 0.4181, 0.7518, 0.4035], ["H", "2i", 0.0167, 0.2225, 0.5647], ["H", "2i", 0.0821, 0.6877, 0.5498], ["H", "2i", 0.088, 0.922, 0.5762], ["H", "2i", 0.18, 0.023, 0.0719], ["H", "2i", 0.2016, 0.9056, 0.2466], ["H", "2i", 0.2431, 0.2877, 0.7429], ["H", "2i", 0.3081, 0.5614, 0.6294], ["H", "2i", 0.3305, 0.9166, 0.9447], ["H", "2i", 0.3534, 0.8775, 0.7318], ["H", "2i", 0.3946, 0.8503, 0.4673], ["H", "2i", 0.4818, 0.1654, 0.6572], ["H", "2i", 0.4888, 0.6729, 0.4492], ["O", "2i", 0.1806, -0.0001, 0.3017], ["O", "2i", 0.202, 0.3135, 0.4377], ["O", "2i", 0.2178, 0.2965, 0.961], ["O", "2i", 0.2182, 0.6238, 0.3403], ["O", "2i", 0.2795, 0.8048, 0.141]], "relaxed_in": "r²SCAN+rVV10", "starting_structure": "a measured one from the Crystallography Open Database"}, "values": {"electron_mass_mₑ": 3.9, "electron_masses_by_direction_mₑ": {"at 13° from b": 2.2, "at 13° from a": 3.1, "normal to the ab plane": "over 50"}, "electron_density_of_states_mass_mₑ": 4.4, "effective_density_of_conduction_states_at_300_K_per_cm3": 2.3e+20, "conduction_bottom_at": "zone-boundary point k = (0, 0, 0.5)", "distance_to_the_next_conduction_band_eV": 0.3, "hole_mass_mₑ": 12, "hole_masses_by_direction_mₑ": {"at 16° from [110]": 5.7, "at 11° from [1−10]": 16, "at 3° from the normal to the ab plane": 42}, "hole_density_of_states_mass_mₑ": 10, "effective_density_of_valence_states_at_300_K_per_cm3": 8e+20, "valence_top_at": "zone-boundary point k = (−0.5, 0.5, 0.5)", "distance_to_the_next_valence_band_eV": 0.05}, "ground_state": {"method": "r²SCAN+rVV10", "program": "dft", "energy_above_hull_meV_per_atom": 258, "magnetic_order": "none"}, "notes_on_the_results": {"notes": ["Electrons, whose edge lies at the zone-boundary point k = (0, 0, 0.5): 2.23 mₑ at 13° from b, 3.11 at 13° from a and 330 normal to the ab plane, with a harmonic mean of 3.88. Their density-of-states mass, with all bands and valleys, is 4.43 mₑ. At the edge's own wavevector, the next band lies 0.50 eV higher. Among the states within 0.1 eV of the edge, that vertical distance falls to about 0.30 eV.", "HSE06 puts the conduction bottom at Γ, so the electrons' masses may differ from these.", "The remaining notes are on the crystal's structure and ground state.", "Its volume ends 7% smaller than in the measured structure from which it began. The calculation leaves out thermal and zero-point expansion."], "on_the_method": {"known_error": "We have no test on crystals of molecules or on bands as narrow as its electrons' and holes', whose masses depend strongly on the functional, and whose real carriers often hop as small polarons."}}, "run_times": {"this_property": ["r²SCAN+rVV10 single point with band energies, 6 runs (64 atoms, 18 k-points): from 5 s (bands at 2 k-points) to 45 s (bands at 320 k-points) on 16 vCPUs, summing to 2.7 min.", "BoltzTraP2, band interpolation and Boltzmann transport (64 atoms, 6 bands, 421 irreducible k-points): 6 s on 4 vCPUs (AMD EPYC).", "Together these used 43 vCPU-minutes."]}}